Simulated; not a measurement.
{"formula": "Rh2As", "space_group": "Pnma", "property": "plasma frequency and Fermi velocity", "method": {"name": "r²SCAN", "program": "The DFT code and BoltzTraP2 26.3.1", "known_error": "In our tests on 28 metals, its plasma frequencies missed the measured ones by 13% in the median and were mostly too high, most of all in the magnets Fe and FeSn, at 1.7 and 2.6 times the measured."}, "notes": ["BoltzTraP2 interpolated the bands from 510 irreducible k-points. The sums over the Fermi surface are at 300 K, without spin–orbit coupling. The plasma frequency is Drude's, unscreened. All electrons are taken to have one mean free path λ, which isn't calculated. Correlations that make electrons heavier are left out.", "The remaining notes are on the crystal's structure and ground state.", "A real form can lie above another if it is made at high pressure or temperature. DFT can also misrank two forms, as r²SCAN puts rutile above anatase, and hcp Co above bcc."], "values": {"plasma_frequency_eV": 2.57, "rms_fermi_velocity_1e5_m_per_s": 2.34, "resistivity_times_mean_free_path_1e-16_ohm_m2": 18.5, "lowest_plasma_frequency_eV": 2.33, "highest_plasma_frequency_eV": 2.72, "resistivity_times_mean_free_path_along_best_axis_1e-16_ohm_m2": 16.6, "resistivity_times_mean_free_path_along_worst_axis_1e-16_ohm_m2": 22.2}, "structure": {"cell": {"a": 5.928, "b": 3.938, "c": 7.374}, "sites": [["Rh", "4c", 0.0328, 0.25, 0.1712], ["Rh", "4c", 0.1444, 0.25, 0.5708], ["As", "4c", 0.2401, 0.25, 0.8847]], "relaxed_in": "r²SCAN", "starting_structure": "a calculated one from the Materials Project"}, "ground_state": {"method": "r²SCAN", "program": "dft", "energy_above_hull_meV_per_atom": 109, "magnetic_order": "none"}, "notes_on_the_results": {"notes": ["The plasma frequency is 2.72 eV along b, 2.65 along c and 2.33 along a, with a root mean square of 2.57. On their own k-mesh, these sums have 0.66 states per eV and atom at the Fermi level.", "The resistivity times λ is 16.6 × 10⁻¹⁶ Ω m² along b, 17.5 along c and 22.2 along a, with a harmonic mean of 18.5.", "The remaining notes are on the crystal's structure and ground state.", "The crystal lies 109 meV per atom above another structure of this formula, one from the Materials Project in space group Fm-3m."]}, "run_times": {"this_property": ["r²SCAN single point with band energies, 5 runs (12 atoms, 280 k-points): from 10 s (bands at 90 k-points) to 23 s (bands at 510 k-points) on 16 vCPUs (AMD EPYC), summing to 84 s.", "BoltzTraP2, band interpolation and Boltzmann transport, 3 runs (12 atoms, 6 bands): from 4 s (90 irreducible k-points) to 4 s (510 irreducible k-points) on 4 vCPUs (AMD EPYC), summing to 12 s.", "Together these used 23 vCPU-minutes."]}}